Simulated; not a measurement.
{"formula": "MgCoNi", "space_group": "Imma", "property": "optical response and colour of a metal", "method": {"name": "r²SCAN", "program": "dft", "known_error": "In our tests on 21 metals, its reflectance near 633 nm missed the measured one by 4 percentage points in the median, but by 19 to 28 in copper, TiN and AuAl₂, and in an earlier test by 38 in VN."}, "notes": ["The spectrum is that of independent particles, without local fields or spin–orbit coupling. The free electrons' damping isn't calculated, but taken as 0.1 eV. The transitions between bands are smeared by 0.1 eV, and their lifetimes, which would smooth peaks and dips, are left out.", "A reflectance is a flat surface's at normal incidence, and the colour is that of its mirror reflection in daylight. They and ε are means over polarisations. The film is free-standing and has that mean ε, and the sunlight is AM1.5G. The sphere is far smaller than the wavelength, and a value for a range is a mean over photon energy.", "These are the figures of the magnetic order that is given, and can change much with that order. The plasma energy and colour can be far off if the moments are false.", "The lowest plasmon is taken as the first energy at which ε₁ rises through zero with an ε₂ under 2, or under 5 if that zero is sharp. The strongest peak of energy loss can lie far higher. Over 8 eV ε₁ often grazes zero, so the plasmon can be many eV wide, and another zero could have counted. Its energy hasn't been tested against measurement.", "The remaining notes are on the crystal's structure and ground state.", "r²SCAN puts the magnetic metals Cr, Fe and Co too low in energy beside many of their compounds, so one that has been made can seem unstable, most of all where that element is among its competing phases.", "r²SCAN can give a metal moments that are too large, or that the real one lacks, and can choose the wrong order."], "structure": {"cell": {"a": 4.65, "b": 4.962, "c": 6.856}, "sites": [["Mg", "4e", 0, 0.25, 0.6242], ["Co", "4c", 0.25, 0.25, 0.25], ["Ni", "4a", 0, 0, 0]], "relaxed_in": "r²SCAN", "starting_structure": "a calculated one from the Alexandria database"}, "values": {"unscreened_plasma_energy_of_free_electrons_eV": 5.66, "least_unscreened_plasma_energy_over_polarisations_eV": 5.06, "polarisation_of_plasmon_and_onset": "along a", "lowest_plasmon_eV": 11.96, "interband_onset_eV": null, "reflectance_percent": {"450 nm": 59, "550 nm": 64, "633 nm": 66, "650 nm": 67}, "permittivity_at_633_nm": {"ε1": -11, "ε2": 18}, "interband_ε2": {"0.5 eV": 63, "0.75 eV": 54, "1 eV": 37, "1.25 eV": 30, "1.5 eV": 26, "2 eV": 18, "3 eV": 9.7, "5 eV": 7.3}, "plasmonic_quality_−ε1/ε2_at_633_nm": 0.59, "colour_CIELAB": {"L*": 84, "a*": 0, "b*": 5, "C*": 5}, "sunlight_absorbed_by_an_opaque_piece_percent": 32, "daylight_through_a_10_nm_film_percent": 25, "width_of_hyperbolic_range_eV": 0.0, "absorption_of_a_small_sphere_in_water_um2_per_um3": {"400 to 700 nm": 19, "700 to 1350 nm": 4.2}, "mean_interband_ε2_from_800_to_2500_nm": 41}, "ground_state": {"method": "r²SCAN", "program": "dft", "energy_above_hull_meV_per_atom": 31, "magnetic_order": "ferromagnetic"}, "notes_on_the_results": {"notes": ["The free electrons' plasma energy is 5.66 eV (6.1 along a, 5.1 along b and 5.8 along c). The plasmon is given for light polarised along a, where the crystal conducts best. With the transitions between bands, the lowest plasmon lies at 11.96 eV, where that polarisation's ε₁ rises through zero and ε₂, with the free electrons' part, is 1.4.", "Up to 8 eV, the mean ε₂ of the transitions between bands has a local peak of 67 at 0.6 eV. For light polarised along a, the ε₂ of the transitions between bands is already over 1 at 0.3 eV, the lowest energy that is looked at, so no onset is given. A clear window, in which it stays under 1 just above the plasmon, is looked for only where the plasmon lies under 5 eV.", "At 633 nm, depending on the polarisation, it reflects 67% along a, 63% along b and 68% along c, a contrast of 5 points.", "The absorption of a small sphere of it in water has no strong, clear peak between 0.5 and 5 eV, but rises to 66 μm² per μm³ by 5 eV. The sphere's plasmon needs ε₁ near −3.5 and a small ε₂.", "From 4.84 eV to 5.05 eV, ε₁ is negative for one polarisation and positive for another, and that is the widest of several such stretches. But to count as hyperbolic it has to be larger in size than ε₂ in both, and no such range is 0.05 eV wide. Within that stretch it comes nearest at 4.92 eV, where ε is −3.9 + 7.3i along a, 0.45 + 6.7i along b and −1.0 + 7.0i along c."]}, "run_times": {"this_property": ["r²SCAN single point with independent-particle optics (6 atoms, 1,152 k-points, 576-point k-mesh for the optics, 94 bands, k·p interpolation between the k-points, spin-polarised): 3.0 min on 4 vCPUs (AMD EPYC)."]}}